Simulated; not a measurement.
{"formula": "SnGeTe2", "space_group": "R-3m", "property": "Seebeck coefficient against doping and temperature", "of": {"carriers": "electrons"}, "method": {"name": "Boltzmann equation at a constant relaxation time, on r²SCAN's bands with spin–orbit coupling and without rVV10", "program": "The DFT code and BoltzTraP2 26.3.1", "known_error": "In our tests on six undoped semimetals at 300 K, it had the wrong sign in four, and missed the measured coefficients by 9 to 177 μV/K. In later tests with the DFT code on ScAs and WSi₂, whose bands overlap by over 1 eV, it had the right signs, and missed their small coefficients by up to 7 μV/K. In our tests on 18 doped crystals with gaps under 1 eV in r²SCAN, it missed 76 measured coefficients by 24 μV/K in the median, and nine in ten by under 100."}, "notes": ["BoltzTraP2 interpolated the bands from 788 k-points that symmetry leaves distinct, and misses further points near the edges by about 19 meV.", "Each mass is that of one parabolic band with as many electrons and the same conductivity or Seebeck coefficient. Those are of the electrons alone, and count the undoped crystal's own among them.", "The values without an axis are for grains of all orientations side by side.", "While one sign of carrier conducts, the coefficient depends on how the relaxation time changes with energy, and not on its length. The second set of values has scattering in proportion to the density of states, which in doped crystals missed measurements by more, nearly always falling short, and sometimes had the wrong sign. Among undoped semimetals it had the measured sign in CoSi, NbP, NbAs, TaAs and ScAs, but on r²SCAN's bands not in Fe₂VAl.", "Doping only moves the Fermi level in the static crystal's bands, which is crude at 10²¹ per cm³. Phonon drag and polarons are left out, and whether the crystal can be so doped or so heated isn't calculated.", "The remaining notes are on the crystal's structure and ground state.", "With spin–orbit coupling a gap in r²SCAN+rVV10 is usually too narrow, so it needn't be nearer the real one than the gap without."], "caution": "Some of these results are doubtful; see the notes after them.", "structure": {"cell": {"a": 4.337, "c": 21.304}, "sites": [["Sn", "3a", 0, 0, 0], ["Ge", "3b", 0, 0, 0.5], ["Te", "6c", 0, 0, 0.2443]], "relaxed_in": "r²SCAN+rVV10", "starting_structure": "a calculated one from the Alexandria database"}, "values": {"seebeck_coefficient_microvolt_per_K": null}, "ground_state": {"method": "r²SCAN+rVV10", "program": "dft", "energy_above_hull_meV_per_atom": 36, "magnetic_order": "none"}, "notes_on_the_results": {"notes": ["The interpolation misses further points near the edges by about 19 meV, which is more than our check allows. So the figures are only a guide, and aren't counted as this crystal's values.", "The undoped crystal's own electrons and holes change the coefficient by 10 μV/K or more up to 10¹⁸ per cm³ at 300 K, up to 10¹⁹ at 600 K and up to 10²⁰ at 900 K, and the second set's often at heavier doping and lower temperature too. Those values, of which some even have their sign reversed, hang on the overlap, and on giving electrons and holes the same relaxation time. r²SCAN can close a real gap. HSE06 gives these bands a gap of 0.19 eV.", "The bands have an overlap of 0.02 eV, against a gap of 0.18 eV without spin–orbit coupling. A narrow gap or an overlap can change much with the method, and these results with it.", "Within 0.3 eV of their bottom, the conduction bands have minima at the zone-boundary point k = (0, 0.5, 1) (3 valleys), at Γ (one valley, 0.04 eV higher) and at a point near k = (0, 0, 0.19) (2 valleys, 0.07 eV higher). Here k is in the reciprocal axes of the conventional cell. Valleys with a barrier of under 15 meV between them count as one.", "The undoped values hang on the overlap, and the coefficient above all on the assumption that electrons and holes have the same relaxation time.", "The highest power factor is sought among the dopings of 10¹⁷ to 10²¹ per cm³ that give the coefficient the carriers' own sign, and leave the Fermi level within 0.5 eV of the overlap. At 300, 600 and 900 K it is still rising at one of those limits. At 300 K its coefficient is under 100 μV/K in size, so the carriers' own conduction of heat would leave a poor thermoelectric.", "The remaining notes are on the crystal's structure and ground state.", "In r²SCAN+rVV10, a gap as narrow as this crystal's is often half the real one, or less."]}, "run_times": {"this_property": ["r²SCAN single point, 2 runs (4 atoms): 4 s (108 k-points) and 6 s (392 k-points) on 4 vCPUs (AMD EPYC).", "r²SCAN single point with band energies, 4 runs (4 atoms, 196 k-points): from 4 s (bands at 18 k-points) to 6 s (bands at 37 k-points) on 4 vCPUs (AMD EPYC), summing to 21 s.", "r²SCAN+SOC single point with band energies (4 atoms, 196 k-points, bands at 48 k-points): 17 s on 4 vCPUs (AMD EPYC).", "r²SCAN+SOC single point with band energies, 3 runs (4 atoms, 196 k-points): from 16 s (bands at 248 k-points) to 22 s (bands at 264 k-points) on 16 vCPUs (AMD EPYC), summing to 54 s.", "BoltzTraP2, band interpolation and Boltzmann transport (4 atoms, 5 bands, 788 irreducible k-points): 25 s on 4 vCPUs (AMD EPYC).", "BoltzTraP2, band interpolation and search for valleys (4 atoms, 5 bands, 788 irreducible k-points): 24 s on 4 vCPUs (AMD EPYC).", "Together these used 21 vCPU-minutes."]}}